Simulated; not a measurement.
{"formula": "FeAl", "space_group": "P4/mmm", "property": "dilute substitutional solute", "of": {"solute": "Sc"}, "method": {"name": "r²SCAN supercell, relaxed in a fixed cell and corrected for its strain", "program": "dft", "known_error": "In pure non-magnetic metals, plain r²SCAN missed 22 measured heats of solution by 0.13 eV on average and up to 0.5, 32 changes of volume by 0.6 Å³ and up to 3.8, with transition metals' the worst, and 18 bindings with a vacancy by 0.07 eV and up to 0.2, and all three heats at saturation were 0.3 to 0.7 eV too high; no compound was checked; no magnet was checked in this functional."}, "notes": ["One atom of Sc took the place of one of Fe or Al in an antiferromagnetic supercell of 64 atoms that repeats every 10.2 Å, and the atoms were relaxed in the fixed cell. Each of two unlike sites was calculated.", "The remaining notes are on the crystal's structure and ground state.", "A real form can lie above another if it is made at high pressure or temperature. DFT can also misrank two forms, as r²SCAN puts rutile above anatase, and hcp Co above bcc.", "r²SCAN puts the magnetic metals Cr, Fe and Co too low in energy beside many of their compounds, so one that has been made can seem unstable, most of all where that element is among its competing phases.", "r²SCAN can give a metal moments that are too large, or that the real one lacks, and can choose the wrong order."], "structure": {"cell": {"a": 3.052, "c": 2.711}, "sites": [["Fe", "1a", 0, 0, 0], ["Al", "1d", 0.5, 0.5, 0.5]], "relaxed_in": "r²SCAN", "starting_structure": "a measured one from the Crystallography Open Database"}, "values": {"replaces": "Fe", "heat_of_solution_from_its_element_eV": 0.36, "chemical_potential_of_the_replaced_atom_for_that_heat_from_its_element_eV": -0.19, "heat_of_solution_at_saturation_eV": 2.04, "change_of_volume_Å3_per_solute_atom": 13.5, "solute_moment_μB": 0.2}, "ground_state": {"method": "r²SCAN", "program": "dft", "energy_above_hull_meV_per_atom": 45, "magnetic_order": "antiferromagnetic"}, "notes_on_the_results": {"notes": ["Its heat of solution on Fe is 0.36 eV, counted from hcp Sc (space group P6_3/mmc, ferromagnetic in r²SCAN, unlike the real metal; the moments lower that metal by about 40 meV per Sc atom). By these energies the host lies above a mixture of other phases, and so can't grow in equilibrium. The conditions that those would set stand in for its growth, with a chemical potential, counted from the element at 0 K, of −0.19 eV for Fe. The heat would be 0.42 eV on Al. At saturation the heat on Fe is 2.04 eV, with chemical potentials, counted from the elements at 0 K, of −1.68 eV for Sc and −0.19 eV for Fe, in equilibrium with solid Fe₂Al from Alexandria, solid Fe₃Al₄ (structure by analogy) and solid ScFe₄Al₈ from the Materials Project. That heat depends on how stable solid Fe₂Al and solid Fe₃Al₄ really are, for which only a predicted structure was used. The higher the heat at saturation, the less dissolves. The host lies 45 meV per atom above its competing phases of other formulas, and is taken as level with them for the chemical potentials, which is a convention: setting them by the host and some of those phases could move a heat by many times that much.", "With the Sc on Fe, relaxing moves the nearest atoms: 8 Al by 0.14 Å outwards; 6 Fe by under 0.01 Å on average. The Sc stays on the site, and as nearest neighbours has 8 Al at 2.68 Å and 6 Fe at 2.76 to 3.03 Å. By the cell's stress and the host's bulk modulus, each atom of Sc would swell the crystal by 13.5 Å³, or 107% of a mean atom's volume. For the fixed cell's strain, 0.05 eV has been taken off its energy there. For a large misfit, larger cells changed the heats by up to 0.2 eV in our three tests, and may change them by more. The Sc has a moment of 0.16 μB. A real solute's may fluctuate or be screened, which this calculation can't show, and its size and heat depend on it. The cell has a net moment of 3.23 μB, along the solute's.", "On Al the Sc would change the volume by +8.7 Å³, has next to no moment, and has 8 Fe at 2.64 Å and 6 Al at 2.78 to 2.97 Å.", "No site between the atoms was calculated. Each cell was relaxed again after the Sc had been pushed 0.3 Å off its place, so that no symmetry could hold it. That gained no more than 0.02 eV. A lower form may still have been missed. Zero-point motion and the entropy of vibrations are left out.", "The remaining notes are on the crystal's structure and ground state.", "The crystal's relaxation began in space group Pm-3m with 2 atoms in the primitive cell, and didn't keep that symmetry.", "Another structure of this formula, one built by analogy with a form of FeGa, in space group R-3m, lies 34 meV per atom below the crystal."]}, "run_times": {"this_property": ["Choice of a supercell: 3 s on 16 vCPUs (AMD EPYC).", "r²SCAN single point (4 atoms, 3,072 k-points, spin-polarised): 9 s on 4 vCPUs (Intel Xeon 6975P-C).", "r²SCAN single point, 2 runs (4 atoms, 3,072 k-points, spin-polarised): 12 to 13 s each on 4 vCPUs (AMD EPYC).", "r²SCAN single point, 6 runs (64 atoms, spin-polarised): from 25 s (3×3×3 k-mesh) to 2.8 min (192 k-points) on 16 vCPUs (AMD EPYC), summing to 6.4 min.", "r²SCAN relaxation in a fixed cell, 6 runs (64 atoms, 3×3×3 k-mesh, spin-polarised): from 33 s (4 steps) to 3.5 min (5 steps) on 16 vCPUs (AMD EPYC), summing to 9.7 min.", "Together these used 4.3 vCPU-hours.", "Its runs, timed or not, include those on the perfect crystal, but not any shared ones behind its elements' energies and its competing phases."]}}